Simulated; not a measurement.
{"formula": "ScNiPdZn", "space_group": "F-43m", "property": "Bader charges", "method": {"name": "r²SCAN, with Bader's analysis of the density", "program": "our DFT code", "known_error": "In our tests on over 100 crystals, our DFT code's and VASP's mean charges of an element differed by 0.01 e in the median, and by about 0.3 e at most, in perchlorates, where our DFT code's match a calculation with all the electrons."}, "notes": ["A Bader charge is not an oxidation state: in a salt it's usually smaller, and in an alloy it also counts how the atoms share the space.", "Our own script averages the atoms' charges, and gives any maximum of the density on a bond between two like atoms of a non-metal or metalloid to those atoms.", "Electrons between the atoms, as in an electride, count as an atom's unless the density has a maximum there."], "values": {"mean_charges_e": {"Sc": 1.59, "Ni": -0.62, "Pd": -1.04, "Zn": 0.08}, "mean_basin_volumes_Å3": {"Sc": 9.9, "Ni": 15.6, "Pd": 19.6, "Zn": 13.4}}, "structure": {"cell": {"a": 6.165}, "sites": [["Sc", "4a", 0, 0, 0], ["Ni", "4c", 0.25, 0.25, 0.25], ["Pd", "4d", 0.75, 0.75, 0.75], ["Zn", "4b", 0.5, 0.5, 0.5]], "relaxed_in": "r²SCAN", "starting_structure": "a calculated one from the Open Quantum Materials Database"}, "ground_state": {"method": "r²SCAN", "program": "our DFT code", "energy_above_hull_meV_per_atom": 61, "magnetic_order": "none"}, "run_times": {"this_property": ["Our DFT code, r²SCAN single point with Bader charges (4 atoms, 15×15×15 k-mesh): 10 s on 4 vCPUs (AMD EPYC)."]}}